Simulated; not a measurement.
{"formula": "Ba6P2NF3", "space_group": "C2/m", "property": "spin–orbit splittings at the band edges", "method": {"name": "r²SCAN with spin–orbit coupling", "program": "dft", "known_error": "In our tests on 11 semiconductors with no atom heavier than tellurium, r²SCAN's split-off energies were typically 5% under the measured ones (in Carrier and Wei, arXiv:cond-mat/0403409), while its gaps are usually too narrow, and its spin splittings have had only one test against measurement (Sakano et al., arXiv:1205.3005)."}, "notes": ["The bands, and so the gap, were made self-consistent with spin–orbit coupling, with no atom moved.", "The crystal has an inversion, which with time reversal keeps every level twofold, so no band's spins are split.", "Coordinates of k are in the reciprocal axes of the conventional cell.", "The remaining notes are on the crystal's structure and ground state.", "The gap in r²SCAN+rVV10 is typically 20 to 30% too narrow, by our tests."], "values": {"r²SCAN_gap_without_the_coupling_eV": 1.25, "r²SCAN_gap_with_the_coupling_eV": 1.25, "valence_top_at": "zone-boundary point k = (0, 1, 0)", "conduction_bottom_at": "zone-boundary point k = (0, 1, 0)", "valence_spin_splitting_meV": 0, "valence_spin_splitting_coefficient_α_eV_Å": 0, "conduction_spin_splitting_meV": 0, "conduction_spin_splitting_coefficient_α_eV_Å": 0}, "structure": {"cell": {"a": 7.515, "b": 13.47, "c": 6.945, "beta": 108.73}, "sites": [["Ba", "4i", 0.2416, 0, 0.7617], ["Ba", "8j", 0.2191, 0.1458, 0.2475], ["P", "4g", 0, 0.3269, 0], ["N", "2a", 0, 0, 0], ["F", "2d", 0, 0.5, 0.5], ["F", "4h", 0, 0.1253, 0.5]], "relaxed_in": "r²SCAN+rVV10", "starting_structure": "a calculated one from the Alexandria database"}, "ground_state": {"method": "r²SCAN+rVV10", "program": "dft", "energy_above_hull_meV_per_atom": 88, "magnetic_order": "none"}, "notes_on_the_results": {"notes": ["Without the coupling, neither edge is a threefold level that lies clear of the other bands, so no split-off energy is given."]}, "run_times": {"this_property": ["r²SCAN single point, 2 runs (12 atoms): 8 s (30 k-points) and 21 s (120 k-points) on 4 vCPUs (AMD EPYC).", "r²SCAN single point with band energies (12 atoms, 30 k-points, bands at 76 k-points): 9 s on 16 vCPUs (AMD EPYC).", "r²SCAN single point with band energies (12 atoms, 30 k-points, bands at 15 k-points): 12 s on 4 vCPUs (AMD EPYC).", "r²SCAN+SOC single point with band energies (12 atoms, 30 k-points, with a search for the band edges over many further k-points): 19 s on 16 vCPUs (AMD EPYC).", "Together these used 10 vCPU-minutes."]}}